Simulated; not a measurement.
{"title": "Electromigration: the electrons' wind on dissolved Nb as it jumps into a vacancy of Rh", "method": "Plane-wave PAW DFT, at 570 eV with a Fermi–Dirac smearing of 0.1 eV and no spin–orbit coupling, in a cell of 64 sites at the cold lattice. r²SCAN relaxed this named jump's ends, from shaken starts, and its path, by a nudged elastic band of five images, and searched its start and top for lower electronic states. Other routes through the crystal weren't searched here. On a spline through that band, and with no further relaxation, 9 images (half of them by symmetry) gave self-consistent Hamiltonians on 5×5×5 k-points, which the program projected on s, p and d orbitals on 2×2×2. The highest energy is that of a parabola through the top three. The wind is from our own script, and not from that program. It sets each Hamiltonian into the infinite crystal, solves for the scattered waves at the Fermi level (broadened by 0.06 eV) to all orders, fills them as a current would with one relaxation time for all, and sums their work on the atom and its yielding neighbours. Between images it interpolates the Hamiltonians by a cubic, and takes more points of that wherever the force peaks. PBEsol, RPBE and LAK take the same path, scaled to each one's own volume of the crystal, and start from the same spin state. This is a jump in the bulk, whereas atoms in a thin line mostly move along its boundaries and faces. LAK's energies aren't given.", "our tests": "From cells of 64 sites to ones of 108 or 125, r²SCAN's K changed by 1 to 11% for the own atoms of Al, Cu and Mo, by 9 µΩ·cm (over half of a value near zero) for Rh's, and by 40% for Ni in NiAl. From about 100 sites to twice as many, it changed by 7% for that jump and by 4% for one of Al in CuAl2. Twice as many images changed it by 2% or less for Mn in Cu and Nb in Al3Nb, by 3 and 12 µΩ·cm (17% and nearly all, of values near zero) for Ir in IrAl and Rh in RhSi, and by 6 to 48% for Co in Cu, Rh, Ir, W and Co2Si, whose electronic state seems to switch on the way. A band of 11 images changed it by at most 5% in five crooked jumps, and twice the broadening raised Mo's by 11%. On unrelaxed jumps in PBEsol, a rough second route through the program's own linear response gave the force at the top within about 15% in Cu and Al and 35% in Mo. The single relaxation time is untested, and matters most where electrons and holes nearly cancel.", "lab check": "This method missed its lab check. Against 14 firmly measured effective charges times resistivities, nearly all in noble or simple metals, the main method had the wrong sign in 1 (sodium, whose cold cell distorted), and erred by a factor of 1.7 on average, with a wrong sign counted as tenfold. Against 14 less certain ones it had the wrong sign in 4, and the factor was 3.3. In transition metals its sign was wrong in 3 of 4. Most measurements include the direct force, and laboratories differ severalfold. We found none for Ru, Mo, Rh, Ir, W or a compound.", "host": {"formula": "Rh", "structure": "fcc", "space group": "Fm-3m (225)", "a, b and c in r²SCAN, Å": [3.802, 3.802, 3.802]}, "jump": {"sites": "from the Rh site to another", "length, Å": 2.69, "in units of a, b and c": [0.0, 0.5, 0.5]}, "result": {"about": "K is the current's work over the whole jump, divided by the jump's length, the charge e and the current density. It's negative where the atom is pushed along the electrons' flow, towards the anode, and K over the metal's resistivity is the wind's part of this jump's effective charge Z*. The field's direct force isn't in it. An element's measured Z* combines all the jumps that carry it through the crystal, and a solute's also has the flow of vacancies around it.", "the wind's coefficient K, in µΩ·cm, for a current along the jump": {"r²SCAN": 100, "PBEsol": 105, "RPBE": 106, "LAK": 93}, "K with the Fermi level 0.05 eV lower and higher, in r²SCAN": [102, 98], "direction": "As calculated, with the current along the jump, the wind pushes it against the electrons' flow in each method, and their range is 13% of their mean. K's real sign may be the opposite, since this method often had the wrong sign against the few, uncertain measurements in transition metals.", "the size of its mean force at 10 MA/cm², in r²SCAN, eV/µm": 0.1, "the highest energy over the start, with no current, eV": {"r²SCAN": 1.56, "PBEsol": 1.59, "RPBE": 1.45}, "rates": {"about": "The common logarithm of (kT/h) exp(−E/kT), per second, for this jump once the vacancy is there, with the highest energy as E. The prefactor is assumed, so it may be a power of ten or two off. In our tests, larger cells changed such barriers by up to 7%, or by up to about 2.5 powers of ten at 105 °C.", "105 °C": {"r²SCAN": -7.9, "PBEsol": -8.3, "RPBE": -6.4}, "400 °C": {"r²SCAN": 1.5, "PBEsol": 1.2, "RPBE": 2.3}}}, "along the path, in r²SCAN": {"the atom's progress along the jump at each image, Å": [0.08, 0.36, 0.67, 1.01, 1.34, 1.68, 2.01, 2.32, 2.61], "energy at each image, eV": [0.0, 0.21, 0.7, 1.28, 1.56, 1.28, 0.7, 0.21, 0.0], "K in each stretch between images, µΩ·cm": [177, 120, 54, 85, 85, 54, 120, 177], "its nearest atoms in r²SCAN, Å": {"at the start": ["4 Rh at 2.65", "2 Rh at 2.68", "4 Rh at 2.72", "1 Rh at 2.74"], "at the top": ["4 Rh at 2.47", "4 Rh at 2.93"]}, "the whole defect's resistivity, µΩ·cm per at.%": {"by our script, with Ziman's formula, along the jump": {"at the start": 4.51, "at the middle image": 5.22}, "at the start, as a mean over directions": {"by that formula": 4.99, "by the program's own solver, in r²SCAN": 5.01}}}, "series": ["The electrons' wind on dissolved Nb in conductors for wiring", "The electrons' wind on atoms that jump 2.69 Å into a vacancy of Rh"], "structures, in r²SCAN": {"crystal": {"primitive vectors, Å": [[0.0, 1.9011, 1.9011], [1.9011, 0.0, 1.9011], [1.9011, 1.9011, 0.0]], "atoms, Å": ["Rh 0 0 0"], "supercell, in primitive vectors": [[4, 0, 0], [0, 4, 0], [0, 0, 4]]}, "the jump's two sites, Å": [[0.0, 0.0, 0.0], [0.0, 1.9011, 1.9011]], "the atom and its nearest at the start, from its first site": ["Nb 0 0.056 0.056", "Rh 1.902 1.9 0.019", "Rh 1.901 0.019 1.9", "Rh -1.901 0.02 1.9", "Rh -1.901 1.901 0.019", "Rh 0 -1.884 1.906", "Rh 0 1.906 -1.884", "Rh -1.895 0.004 -1.892", "Rh -1.896 -1.892 0.004", "Rh 1.896 0.004 -1.892", "Rh 1.896 -1.893 0.004", "Rh 0 -1.879 -1.879", "Rh 0 0.017 3.778", "Rh 0 3.779 0.017", "Rh -3.799 0.002 0.001", "Rh 3.799 0.001 0.001", "Rh 0 -3.794 0", "Rh 0 0 -3.794"], "the atom and its nearest at the top, from its first site": ["Nb 0 0.95 0.95", "Rh 2.049 1.923 -0.022", "Rh 2.049 -0.022 1.922", "Rh -2.049 -0.022 1.923", "Rh -2.049 1.924 -0.021", "Rh 0 1.858 -1.836", "Rh 0 0.043 3.737", "Rh -0.001 -1.836 1.858", "Rh 0.001 3.737 0.043", "Rh -1.883 -1.859 -0.003", "Rh -1.883 -0.003 -1.859", "Rh 1.883 3.76 1.904", "Rh 1.883 1.904 3.76", "Rh -1.883 1.905 3.761", "Rh -1.884 3.761 1.904", "Rh 1.883 -0.004 -1.86", "Rh 1.884 -1.86 -0.003", "Rh 0 3.783 3.783", "Rh 0 -1.882 -1.882"]}, "run_times": ["r²SCAN relaxation of the perfect crystal (1 atoms): 4 s on 8 vCPUs (AMD EPYC).", "r²SCAN relaxations and nudged elastic band in the DFT code (63 atoms): 4,450 s on 16 vCPUs (Intel Xeon).", "r²SCAN single points along a jump, with their models in local orbitals, in the DFT code (63 atoms): 1,604 s on 16 vCPUs (AMD EPYC 9755).", "PBEsol stresses of the perfect crystal, for its volume, in the DFT code (1 atoms): 6 s on 8 vCPUs (AMD EPYC).", "PBEsol single points along a jump, with their models in local orbitals, in the DFT code (63 atoms): 750 s on 16 vCPUs (Intel Xeon).", "RPBE stresses of the perfect crystal, for its volume, in the DFT code (1 atoms): 6 s on 8 vCPUs (AMD EPYC).", "RPBE single points along a jump, with their models in local orbitals, in the DFT code (63 atoms): 2,206 s on 16 vCPUs (Intel Xeon).", "LAK stresses of the perfect crystal, for its volume, in the DFT code (1 atoms): 7 s on 8 vCPUs (AMD EPYC).", "LAK single points along a jump, with their models in local orbitals, in the DFT code (63 atoms): 989 s on 16 vCPUs (Intel Xeon).", "r²SCAN residual resistivity in the DFT code (63 atoms): 302 s on 16 vCPUs (Intel Xeon Platinum 8375C)."]}